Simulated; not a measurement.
{"formula": "Tm2Mo2C3", "space_group": "C2/m", "property": "relaxed structure and formation energy", "method": {"name": "r²SCAN", "program": "our DFT code", "known_error": "On compounds of trivalent lanthanides with 4f in the core in our tests, it missed measured volumes by 1.5% and five formation enthalpies by 0.1 eV per atom on average. Its competing phases and elements may have used one too. Put on one zero, their energies agreed within 0.13 meV per atom in nine of ten, but about one magnetic run in fifty ended in another state."}, "notes": ["A learned potential took the relaxation's first steps, and DFT finished it. No distortion of lower symmetry was looked for, except any that an order of spins or orbitals brings, so the crystal may be unstable against one.", "The hull is built from a list of measured and predicted phases of these elements, in the same method. Most of those were relaxed by a learned potential and then loosely by DFT, which in a few left the potential's cell as it was.", "The states at the Fermi level are averaged over about 0.1 eV.", "A label such as C1 counts that element's sites, in the structure's order.", "The relaxed crystal is itself among the listed phases, one from the Materials Project.", "Tm is calculated as trivalent, with its 4f electrons held in the core, so their moment and levels are left out. Its PAW file is pslibrary's, regenerated with an added f projector that was set by agreement with VASP.", "Holding 4f in the core leaves false steps in formation energy from one lanthanide to the next. The energy above the hull mostly cancels these steps. A frozen 4f shell overstates the lanthanides' contraction."], "structure": {"cell": {"a": 11.228, "b": 3.349, "c": 5.617, "beta": 108.56}, "sites": [["Tm", "4i", 0.385, 0, 0.6814], ["Mo", "4i", 0.1488, 0, 0.8706], ["C", "2a", 0, 0, 0], ["C", "4i", 0.2708, 0, 0.2456]], "relaxed_in": "r²SCAN", "before_relaxation": {"source": "a calculated one from the Materials Project", "space_group": "C2/m", "cell": {"a": 11.284, "b": 3.362, "c": 5.649, "beta": 108.78}, "sites": [["Tm", "4i", 0.385, 0, 0.6825], ["Mo", "4i", 0.1486, 0, 0.8696], ["C", "2a", 0, 0, 0], ["C", "4i", 0.2704, 0, 0.2461]]}}, "values": {"formation_energy_eV_per_atom": -0.476, "energy_above_hull_meV_per_atom": 38, "band_gap_eV": 0.0, "states_at_fermi_level_per_eV_per_atom": 0.33, "unenhanced_sommerfeld_coefficient_mJ_per_K2_per_mol_of_atoms": 0.78, "density_g_per_cm3": 9.38, "volume_Å3_per_atom": 14.3, "magnetic_order_without_4f_moments": "none", "dimensions_of_bonding": 3, "is_polar": false, "nearest_neighbours_Å": {"Mo–C": 2.02, "Tm–C": 2.37}, "neighbours": {"Tm": "5 C (1 at 2.37, 2 at 2.49 and 2 at 2.55 Å), 7 Mo at 3.14 to 3.44 Å and 6 Tm at 3.35 to 3.76 Å", "Mo": "4 C (1 at 2.02, 2 at 2.10 and 1 at 2.12 Å), 4 Mo (2 at 2.82 and 2 at 3.35 Å) and 7 Tm at 3.14 to 3.44 Å", "C1": "2 Mo at 2.02 Å (180° apart) and 4 Tm at 2.49 Å", "C2": "3 Mo (2 at 2.10 and 1 at 2.12 Å) and 3 Tm (1 at 2.37 and 2 at 2.55 Å)"}, "lowest_mixture_of_other_formulas": [{"formula": "Tm5Mo2C7", "space_group": "Cmmm", "share_of_atoms": 0.8, "formation_energy_eV_per_atom": -0.548, "structure_is_by_analogy": true}, {"formula": "Mo", "share_of_atoms": 0.114}, {"formula": "Mo2C", "space_group": "Pbcn", "share_of_atoms": 0.086, "formation_energy_eV_per_atom": -0.132, "structure_is_from": "the Materials Project"}], "energy_above_that_mixture_meV_per_atom": -26}, "notes_on_the_results": {"notes": ["Through its 5 C, Tm shares edges with 5 Tm and 3 Mo, and corners with 2 Tm (Tm–C–Tm 180°) and 7 Mo. Through its 4 C, Mo shares edges with 3 Tm and 2 Mo, and corners with 7 Tm and 3 Mo (Mo–C–Mo 106 to 180°).", "The formation energy is relative to hcp Tm (taken without spin, though weak 5d moments would lower that metal by about 25 meV per atom in r²SCAN with 4f frozen), bcc Mo and graphite.", "The crystal lies 38 meV per atom above another structure of this formula, one from the Materials Project in space group C2/m too but with its atoms arranged differently. That structure has a formation energy of −0.514 eV per atom and 14.3 Å³ per atom, and is listed with 7 atoms in its primitive cell. On its own mesh of k-points, that structure's gap is zero in r²SCAN.", "No lower state came from starting with parallel spins."]}, "run_times": {"relaxation_and_ground_state": ["Our DFT code, r²SCAN single point, 4 runs (7 atoms): from 14 s to 19 s (both of those: 384 k-points, spin-polarised, light settings) on 4 vCPUs (AMD EPYC), summing to 64 s.", "Our DFT code, r²SCAN single point (7 atoms, 972 k-points): 10 s on 16 vCPUs (AMD EPYC).", "Our DFT code, r²SCAN relaxation (7 atoms, 432 k-points, 6 steps): 9 s on 16 vCPUs (AMD EPYC).", "Our DFT code, r²SCAN single point with band energies (7 atoms, 432 k-points, bands at 594 k-points): 13 s on 16 vCPUs (AMD EPYC).", "Together these used 13 vCPU-minutes."]}}